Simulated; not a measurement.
{"formula": "Sc4Ge3", "space_group": "I-43d", "property": "relaxed structure and formation energy", "method": {"name": "r²SCAN", "program": "dft", "known_error": "On alloys and other crystals with few anions or none in our tests, it missed measured formation enthalpies by 0.05 eV per atom and volumes by 1.5% on average. Its competing phases and elements may have used one too. Put on one zero, their energies agreed within 0.13 meV per atom in nine of ten, but about one magnetic run in fifty ended in another state."}, "notes": ["A learned potential took the relaxation's first steps, and DFT finished it. No distortion of lower symmetry was looked for, except any that an order of spins or orbitals brings, so the crystal may be unstable against one.", "The hull is built from a list of measured and predicted phases of these elements, in the same method. Most of those were relaxed by a learned potential and then loosely by DFT, which in a few left the potential's cell as it was.", "In our tests the cohesive energies of 22 transition metals missed by 0.4 eV per atom on average, and a compound carries its elements' errors in proportion.", "The formation energy is relative to hcp Sc (ferromagnetic in r²SCAN, unlike the real metal; the moments lower it by about 40 meV per atom) and diamond Ge.", "Our list of phases has no other structure of this formula, so none was compared."], "caution": "Some of these results are doubtful; see the notes after them.", "values": {"formation_energy_eV_per_atom": -0.928, "energy_above_hull_meV_per_atom": 0, "cohesive_energy_eV_per_atom": 4.89, "band_gap_eV": 0.0, "states_at_fermi_level_per_eV_per_atom": 0.11, "unenhanced_sommerfeld_coefficient_mJ_per_K2_per_mol_of_atoms": 0.27, "density_g_per_cm3": 4.69, "volume_Å3_per_atom": 20.1, "magnetic_order": "none", "dimensions_of_bonding": 3, "is_polar": false, "nearest_neighbours_Å": {"Sc–Ge": 2.73}, "neighbours": {"Sc": "6 Ge (3 at 2.73 and 3 at 3.00 Å) and 5 Sc (3 at 3.21 and 2 at 3.58 Å)", "Ge": "8 Sc (4 at 2.73 and 4 at 3.00 Å)"}, "shortest_distances_of_other_pairs_Å": {"Ge–Ge": 3.86}, "lowest_mixture_of_other_formulas": [{"formula": "Sc5Ge4", "space_group": "Pnma", "share_of_atoms": 0.771, "formation_energy_eV_per_atom": -0.927, "structure_is_from": "the Materials Project"}, {"formula": "Sc5Ge3", "space_group": "P6_3/mcm", "share_of_atoms": 0.229, "formation_energy_eV_per_atom": -0.919, "structure_is_from": "the Materials Project"}], "energy_above_that_mixture_meV_per_atom": -3}, "structure": {"cell": {"a": 8.256}, "sites": [["Sc", "16c", 0.0681, 0.0681, 0.0681], ["Ge", "12a", 0.375, 0, 0.25]], "relaxed_in": "r²SCAN", "before_relaxation": {"source": "a calculated one from the Open Quantum Materials Database", "space_group": "I-43d", "cell": {"a": 8.269}, "sites": [["Sc", "16c", 0.069, 0.069, 0.069], ["Ge", "12a", 0.375, 0, 0.25]]}}, "notes_on_the_results": {"notes": ["The states at the Fermi level are averaged over about 0.1 eV. Its bands overlap so little that this average may be what gives it most of them, so they and the Sommerfeld coefficient are only rough.", "The relaxed crystal is itself among the listed phases, one from OQMD.", "No lower state came from starting with parallel spins.", "It has no gap, as the valence and conduction bands overlap, by at least 0.20 eV.", "Its bands, in r²SCAN, touch or overlap only slightly, and that functional can close a real gap."]}, "run_times": {"relaxation_and_ground_state": ["The learned potential PET-MAD, first guess at the structure, which DFT may not use (14 atoms): 9 s on 4 vCPUs (Intel Xeon).", "r²SCAN single point, 5 runs (14 atoms): from 9 s (5×5×5 k-mesh, light settings) to 17 s (5×5×5 k-mesh, spin-polarised, light settings) on 4 vCPUs (AMD EPYC), summing to 65 s.", "r²SCAN relaxation (14 atoms, 6×6×6 k-mesh, 5 steps): 11 s on 16 vCPUs (AMD EPYC).", "r²SCAN single point with band energies, 4 runs (14 atoms, 6×6×6 k-mesh): from 11 s (bands at 47 k-points) to 19 s (bands at 108 k-points) on 16 vCPUs (AMD EPYC), summing to 60 s.", "r²SCAN single point with band energies, 2 runs (14 atoms, 6×6×6 k-mesh): 23 s (bands at 22 k-points) and 23 s (bands at 12 k-points) on 4 vCPUs (AMD EPYC).", "Together these used 27 vCPU-minutes."]}}